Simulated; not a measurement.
{"formula": "Mn2Co2Al7", "space_group": "C2/m", "property": "relaxed structure and formation energy", "method": {"name": "r²SCAN", "program": "dft", "known_error": "On magnetic metals in our tests, it missed measured formation enthalpies by 0.08 eV per atom and volumes by 2% on average. Its competing phases and elements may have used one too. Put on one zero, their energies agreed within 0.13 meV per atom in nine of ten, but about one magnetic run in fifty ended in another state."}, "notes": ["A learned potential took the relaxation's first steps, and DFT finished it. No distortion of lower symmetry was looked for, except any that an order of spins or orbitals brings, so the crystal may be unstable against one.", "The hull is built from a list of measured and predicted phases of these elements, in the same method. Most of those were relaxed by a learned potential and then loosely by DFT, which in a few left the potential's cell as it was.", "In our tests the cohesive energies of 22 transition metals missed by 0.4 eV per atom on average, and a compound carries its elements' errors in proportion.", "The states at the Fermi level are averaged over about 0.1 eV.", "A label such as Al1 counts that element's sites, in the structure's order.", "The formation energy is relative to antiferromagnetic δ-Mn (lower in r²SCAN than its usual form), ferromagnetic fcc Co (lower in r²SCAN than its usual form) and fcc Al.", "Our list of phases has no other structure of this formula, so none was compared.", "r²SCAN puts the magnetic metals Cr, Fe and Co too low in energy beside many of their compounds, so one that has been made can seem unstable, most of all where that element is among its competing phases. In our tests, the formation energies of CoSb, Co₂P, Zr₂Co, HfCo₂, FeGe, FeSi and Cr₃Si lay about 0.1 to 0.2 eV per atom above measured ones, but those of Pt's alloys with Cr or Fe (CrPt₃, FePt, FePt₃ and Fe₃Pt) lay about as far below.", "r²SCAN can give a metal moments that are too large, or that the real one lacks, and can choose the wrong order."], "caution": "Some of these results are doubtful; see the notes after them.", "structure": {"cell": {"a": 6.356, "b": 7.558, "c": 6.446, "beta": 104.35}, "sites": [["Mn", "4i", 0.39, 0, 0.6539], ["Co", "4g", 0, 0.2998, 0], ["Al", "2c", 0, 0, 0.5], ["Al", "4i", 0.1806, 0, 0.94], ["Al", "8j", 0.2121, 0.3004, 0.6938]], "relaxed_in": "r²SCAN", "before_relaxation": {"source": "a calculated one from the Alexandria database", "space_group": "C2/m", "cell": {"a": 6.007, "b": 7.806, "c": 6.46, "beta": 101.13}, "sites": [["Mn", "4i", 0.3908, 0, 0.6227], ["Co", "4g", 0, 0.2808, 0], ["Al", "2c", 0, 0, 0.5], ["Al", "4i", 0.199, 0, 0.9423], ["Al", "8j", 0.2116, 0.2898, 0.6964]]}}, "values": {"formation_energy_eV_per_atom": -0.3, "energy_above_hull_meV_per_atom": 78, "cohesive_energy_eV_per_atom": 4.03, "band_gap_eV": 0.0, "states_at_fermi_level_per_eV_per_atom": 0.25, "unenhanced_sommerfeld_coefficient_mJ_per_K2_per_mol_of_atoms": 0.59, "density_g_per_cm3": 4.61, "volume_Å3_per_atom": 13.64, "magnetic_order": "antiferromagnetic", "kind_of_order_is_decided_in_this_method": true, "net_moment_μB_per_formula_unit": 0.0, "dimensions_of_bonding": 3, "is_polar": false, "nearest_neighbours_Å": {"Mn–Al": 2.43, "Co–Al": 2.46}, "neighbours": {"Mn": "8 Al at 2.43 to 2.65 Å, 2 Co at 2.64 Å and 1 Mn at 2.70 Å", "Co": "8 Al at 2.46 to 2.65 Å and 2 Mn at 2.64 Å", "Al1": "2 Mn at 2.43 Å (180° apart) and 10 Al (4 at 2.77, 2 at 2.78 and 4 at 2.88 Å) [icosahedron]", "Al2": "4 Co (2 at 2.48 and 2 at 2.61 Å), 1 Mn at 2.53 Å and 6 Al at 2.60 to 2.81 Å", "Al3": "2 Co at 2.46 and 2.65 Å, 3 Mn (1 at 2.50, 1 at 2.58 and 1 at 2.65 Å) and 6 Al at 2.74 to 3.02 Å"}, "shortest_distances_of_other_pairs_Å": {"Co–Co": 3.03}, "lowest_mixture_of_other_formulas": [{"formula": "Co2Al5", "space_group": "P6_3/mmc", "share_of_atoms": 0.636, "formation_energy_eV_per_atom": -0.408, "structure_is_from": "the Materials Project"}, {"formula": "MnAl", "space_group": "P4/mmm", "share_of_atoms": 0.364, "formation_energy_eV_per_atom": -0.324, "structure_is_from": "the Materials Project"}], "energy_above_that_mixture_meV_per_atom": 78}, "notes_on_the_results": {"notes": ["Against the structure on which the magnetic orders were first compared, the lowest one's relaxation strains the crystal by up to 2.0% and shifts atoms by up to 0.05 Å.", "It has no gap, as the valence and conduction bands overlap, by at least 0.36 eV."]}, "run_times": {"relaxation_and_ground_state": ["The learned potential PET-OMat, first guess at the structure, which DFT may not use (11 atoms): 12 s on 4 vCPUs (Intel Xeon).", "r²SCAN single point, 2 runs (11 atoms): 15 s (288 k-points, light settings) and 16 s (63 k-points, spin-polarised) on 4 vCPUs (AMD EPYC).", "r²SCAN single point, 25 runs (spin-polarised): from 7 s (11 atoms, 288 k-points, light settings) to 30 s (22 atoms, 144 k-points, light settings) on 16 vCPUs, summing to 6.9 min.", "r²SCAN relaxation, 4 runs (spin-polarised): from 21 s (11 atoms, 252 k-points, 7 steps) to 28 s (22 atoms, 126 k-points, 6 steps) on 16 vCPUs (AMD EPYC), summing to 97 s.", "r²SCAN single point, 9 runs (spin-polarised, light settings): from 45 s (11 atoms, 288 k-points) to 4.0 min (22 atoms, 128 k-points) on 16 vCPUs, summing to 16 min.", "r²SCAN single point with band energies, 3 runs (22 atoms, 300 k-points, spin-polarised): from 24 s (bands at 26 k-points) to 43 s (bands at 240 k-points) on 16 vCPUs (AMD EPYC), summing to 92 s.", "Together these used 7.1 vCPU-hours."]}}